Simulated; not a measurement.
{"formula": "Ca3MnCl8", "space_group": "R-3m", "property": "refractive index and optical absorption", "method": {"name": "r²SCAN+U+rVV10 by independent particles, moved to HSE06's gap, without excitons, local fields, phonons or spin–orbit coupling", "program": "dft", "known_error": "We have no test on magnets, and in our tests on 54 other crystals with direct gaps over 1.2 eV, it missed the refractive index measured below the gap by 3% on average."}, "notes": ["In a magnet one shift for all transitions is crude, and those within an ion's own shell, which colour many such crystals, are missing. Local fields would lower the index and the absorption most for light polarised perpendicular to its layers. In our tests on four layered semiconductors, that index less the one within the layers was 0.2 to 0.6 too high, so a large birefringence may be half the real one, and a small one many times too small or of the wrong sign.", "The onsets share the error of HSE06's gap. We have no test on such salts of divalent manganese, and in our tests on ten ionic halides without moments, to which it gave 4 to 6 eV, HSE06 was 1.1 to 2.6 eV narrower than the measured band gap.", "The remaining notes are on the crystal's structure and ground state.", "In our tests on five chlorides and bromides, the gap in r²SCAN with a U was up to 1.5 eV too narrow.", "r²SCAN+U+rVV10 can choose the wrong magnetic order, or give one to a crystal that really has none."], "caution": "Some of these results are doubtful; see the notes after them.", "structure": {"cell": {"a": 7.982, "c": 17.13}, "sites": [["Ca", "9d", 0.5, 0, 0.5], ["Mn", "3b", 0, 0, 0.5], ["Cl", "6c", 0, 0, 0.2486], ["Cl", "18h", 0.1574, 0.8426, 0.5809]], "relaxed_in": "r²SCAN+U+rVV10 (U = 1.7 eV on Mn)", "starting_structure": "a calculated one from the Alexandria database"}, "values": {"refractive_index_at_long_wavelengths": 1.7, "electronic_permittivity": 2.9, "refractive_index_at_589_nm": 1.73, "refractive_index_at_589_nm_by_polarisation": {"across c": 1.74, "along c": 1.7}, "birefringence_at_long_wavelengths": 0.04, "birefringence_at_589_nm": 0.042, "abbe_number": 45, "onset_of_direct_absorption_at_1_per_μm_eV": 6.21, "onset_above_band_gap_eV": 0.81, "onset_of_direct_absorption_at_10_per_μm_eV": 6.87, "direct_absorption_at_589_nm_per_μm": 0, "efficiency_of_an_ideal_solar_cell_0.5_μm_thick_by_direct_absorption_percent": 0.0}, "ground_state": {"method": "r²SCAN+U+rVV10", "program": "dft", "energy_above_hull_meV_per_atom": 34, "magnetic_order": "antiferromagnetic"}, "notes_on_the_results": {"notes": ["Every transition is moved up by 0.88 eV, which makes the least direct gap 5.40 eV, as in HSE06. That is also its band gap.", "The transition across r²SCAN+U+rVV10's least direct gap is forbidden or nearly so: its Kane energy 2|p|²/m is under 0.01 eV. The first transition at that point whose mean Kane energy is 1 eV or more lies 1.15 eV higher.", "Direct absorption that is under 1 per μm, but can still matter in a thick piece, begins at the least direct gap of 5.40 eV.", "Some polarisation reaches 1 per μm at 5.82 eV, but from 5.89 to 6.18 eV none does, and only at 6.29 eV do they all. In between, the strongest absorption falls back to 0.32 per μm, at 6.04 eV.", "Up to 12 eV, the mean ε₂, smoothed by 0.1 eV, has peaks of 3.9 at 8.6 eV and 5.4 at 9.8 eV.", "A weaker band lies below the main absorption, and the onset at 1 per μm may be either's.", "The remaining notes are on the crystal's structure and ground state.", "The spins lie 7.3 Å or more apart and hardly couple, so they would be paramagnetic at all but the lowest temperatures."]}, "run_times": {"this_property": ["HSE06 single point with band energies (24 atoms, 12 k-points, bands at 7 k-points, spin-polarised): 92 s on 16 vCPUs (Intel Xeon Platinum 8488C).", "r²SCAN+U+rVV10 single point with independent-particle optics (24 atoms, 108 k-points, 254 bands, k·p interpolation between the k-points, spin-polarised): 2.2 min on 16 vCPUs (AMD EPYC).", "r²SCAN+U+rVV10 single point with independent-particle optics (24 atoms, 108 k-points, 1 k-point for the optics, 104 empty bands, spin-polarised): 1.9 min on 16 vCPUs (Intel Xeon).", "Together these used 90 vCPU-minutes."]}}